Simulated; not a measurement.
{"formula": "IrZn2Ga", "space_group": "P6_3/mmc", "property": "Mössbauer parameters", "of": {"nucleus": "193Ir"}, "method": {"name": "r²SCAN", "program": "dft", "known_error": "These runs use's own PAW data, which differ from the ground state's."}, "notes": ["Spin–orbit coupling is left out, which can move the gradients at and beside Ir. In our tests it moved some heavy elements' by next to nothing, and Bi's in Bi₂Se₃ by over half.", "The line was fitted to shifts from −2.26 to +0.26 mm/s, so one outside that range may be further off."], "structure": {"cell": {"a": 4.205, "c": 8.02}, "sites": [["Ir", "2c", "1/3", "2/3", 0.25], ["Zn", "4f", "1/3", "2/3", 0.5742], ["Ga", "2b", 0, 0, 0.25]], "relaxed_in": "r²SCAN", "starting_structure": "a calculated one from the Alexandria database"}, "values": {"sites": {"Ir": {"isomer_shift_mm_per_s": 0.35, "quadrupole_splitting_mm_per_s": -2.41, "Vzz_1e21_V_per_m2": -15.6, "asymmetry": 0, "Vzz_axis": "along c (towards a neighbouring Zn)"}}}, "ground_state": {"method": "r²SCAN", "program": "dft", "energy_above_hull_meV_per_atom": 28, "magnetic_order": "none"}, "notes_on_the_results": {"notes": ["The parameters are for atoms at rest. Velocities are for the γ ray of 73 keV. The splitting has the sign of eQVzz, for the ground level's tabulated quadrupole moment Q of +751 mb (Stone, IAEA, INDC(NDS)-0833, 2021).", "At Ir, a coarser mesh of k-points changes the quadrupole splitting by 0.16 mm/s.", "By Löwdin's projections in the DFT code, Ir's d orbitals hold 8.43 electrons, and dxy + dx²−y² − (dxz + dyz)/2 − dz² is −0.13, with z along the axis of Vzz. These counts move charge from anions to cations, so they compare only between sites with like neighbours, and to about 0.03 electron. A positive imbalance makes Vzz more positive, but uneven p orbitals, which aren't counted, often outweigh it.", "The isomer shift is against Ir metal, from the density at the nucleus by a straight line that is fitted to the measured shifts of 7 sites. So few sites make the known error itself unsure, and five of them are complex ions, which we calculated in salts of our own choice."]}, "run_times": {"this_property": ["r²SCAN single point with electric field gradients (8 atoms, 3,630 k-points): 66 s on 4 vCPUs (Intel Xeon).", "r²SCAN single point with electric field gradients on a coarser k-mesh as a check (8 atoms, 1,800 k-points): 18 s on 4 vCPUs (Intel Xeon).", "r²SCAN single point (8 atoms, 864 k-points): 20 s on 4 vCPUs (AMD EPYC).", "Together these used 6.9 vCPU-minutes."]}}